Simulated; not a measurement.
{"formula": "Ag4ZrS4", "space_group": "I-42m", "property": "large polarons", "method": {"name": "r²SCAN, by Fröhlich's model and Feynman's solution of it, from the band masses, the Born charges and the vibrations at Γ", "program": "dft", "known_error": "In our tests on six simple semiconductors and halides, the electrons' coupling lay within 20% of the value that follows from measurements in five (listed by Devreese, arXiv:cond-mat/0004497) and was half of it in CuCl (whose measured phonon we took from memory), and holes, edges of d or f bands and compounds of Pb, Bi or Po weren't tested."}, "notes": ["Masses are in electron masses, at the polar phonons' energy from each band edge, and α is the Fröhlich coupling. The model leaves out short-range forces, which can trap a carrier whatever its α.", "Here k is in the reciprocal vectors of the cell that is given.", "The remaining notes are on the crystal's structure and ground state.", "r²SCAN puts Cu's and Ag's filled d levels too high, so such a compound's gap is typically 0.6 to 1.1 eV too narrow, and can close."], "caution": "Some of these results are doubtful; see the notes after them.", "structure": {"cell": {"a": 6.127, "c": 11.105}, "sites": [["Ag", "4c", 0, 0.5, 0], ["Ag", "4e", 0, 0, 0.2829], ["Zr", "2a", 0, 0, 0], ["S", "8i", 0.2294, 0.2294, 0.1262]], "relaxed_in": "r²SCAN", "starting_structure": "a calculated one from the Alexandria database"}, "values": {"electron_frohlich_coupling": null, "electron_polaron_binding_meV": null, "electron_polaron_mass_m_e": null, "hole_frohlich_coupling": null, "hole_polaron_binding_meV": null, "hole_polaron_mass_m_e": null, "mean_longitudinal_polar_phonon_meV": null}, "ground_state": {"method": "r²SCAN", "program": "dft", "energy_above_hull_meV_per_atom": 51, "magnetic_order": "none"}, "notes_on_the_results": {"notes": ["A polar vibration is so soft that the coupling depends on small errors in the forces. The lowest polar one lies at 19 cm⁻¹, and its kinetic energy is 91% Ag. Adding (2.5 meV)² to the square of each vibration's energy changes the coupling by more than our limit of 8%.", "ε∞ is 6.30 and ε₀ is 8.88, and 1/ε∞ − 1/ε₀, as a mean over directions, is 0.0459. The longitudinal polar modes that screen most lie between 3 and 49 meV. One mean stands for them only roughly. Of all this, only ε∞ counts as a value.", "Electrons, at Γ: the conductivity mass is 0.48, and α uses ⟨√m⟩² = 0.48. Summed over the polar modes, α is 1.09, and with a mean phonon of 16 meV the length √(ħ/2mω) is 22.1 Å. The polaron is bound by 17.7 meV, and its mass is 0.59. None of these numbers for the electrons counts as a value, since they rest on that soft vibration.", "Holes, at the zone-boundary point k = (0.5, 0.5, 0): the conductivity mass is 2.0, and α uses ⟨√m⟩² = 2.6. Summed over the polar modes, α is 2.40, and with a mean phonon of 17 meV the length √(ħ/2mω) is 9.3 Å. The polaron is bound by 42.0 meV, and its mass is 4.7. With the band's anisotropy, the coupling is taken to add to the polaron's mass as α = 3.70 would in a round band. By direction and band, the masses run from about 0.81 to 18 or more, so one mass stands for them only roughly. None of these numbers for the holes counts as a value, since they rest on that soft vibration.", "The lowest vibration at Γ, at 19 cm⁻¹, is too near zero to tell whether the crystal would distort."]}, "run_times": {"this_property": ["r²SCAN DFPT Γ-point phonons, permittivity and Born charges with their ground state (9 atoms, 75 k-points, further k-points of its own for the field's response): 36 s on 16 vCPUs (Intel Xeon).", "r²SCAN DFPT Γ-point phonons with their ground state (9 atoms, 288 k-points): 97 s on 16 vCPUs (Intel Xeon).", "r²SCAN single point with band energies, 3 runs (9 atoms, 75 k-points): from 7 s (bands at 7 k-points) to 66 s (bands at 49 k-points) on 4 vCPUs (Intel Xeon), summing to 2.2 min.", "Together these used 44 vCPU-minutes."]}}